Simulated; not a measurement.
{"formula": "C10H18N2O8Zn", "space_group": "P2_1/c", "property": "point defect", "of": {"defect": "C vacancy", "site_is_one_of": [["C", "4e", 0.0077, 0.0352, 0.3829], ["C", "4e", 0.0345, 0.5785, 0.9665], ["C", "4e", 0.2677, 0.1774, -0.0042], ["C", "4e", 0.418, 0.6437, 0.4075], ["C", "4e", 0.4541, 0.1646, 0.4932]]}, "method": {"name": "r²SCAN+rVV10 supercell at one k-point, searched from several starting structures in PBEsol, corrected for its size, and set against HSE06's band edges", "program": "VASP 6.6.1, with our DFT code for the band edges and the permittivity, and pydefect 0.10.1 for the correction"}, "notes": ["Only the nearest neighbours are listed, so longer bonds may be left out.", "The remaining notes are on the crystal's structure and ground state.", "The gap in r²SCAN+rVV10 is typically 20 to 30% too narrow, by our tests."], "caution": "Some of these results are doubtful; see the notes after them.", "values": {"stable_charges": null, "transition_levels": null, "formation_energy_with_fermi_level_at_valence_band_top_eV": null, "formation_energy_with_fermi_level_in_mid_gap_eV": null}, "structure": {"cell": {"a": 8.327, "b": 11.795, "c": 7.905, "beta": 114.98}, "sites": [["N", "4e", 0.4272, 0.2171, 0.0264], ["H", "4e", 0.1146, 0.7065, 0.5533], ["H", "4e", 0.1226, 0.6594, 0.745], ["H", "4e", 0.162, 0.2411, 0.9423], ["H", "4e", 0.3265, 0.1233, 0.4184], ["H", "4e", 0.3104, 0.6843, 0.2906], ["H", "4e", 0.374, 0.6289, 0.5176], ["H", "4e", 0.4514, 0.563, 0.364], ["H", "4e", 0.4686, 0.6216, 0.8747], ["H", "4e", 0.5286, 0.1601, 0.4082], ["Zn", "2a", 0, 0, 0], ["C", "4e", 0.0077, 0.0352, 0.3829], ["C", "4e", 0.0345, 0.5785, 0.9665], ["C", "4e", 0.2677, 0.1774, -0.0042], ["C", "4e", 0.418, 0.6437, 0.4075], ["C", "4e", 0.4541, 0.1646, 0.4932], ["O", "4e", 0.0183, 0.0802, 0.2449], ["O", "4e", 0.0773, 0.6731, 0.9265], ["O", "4e", 0.1451, 0.6391, 0.6349], ["O", "4e", 0.239, 0.0771, 0.0234]], "relaxed_in": "r²SCAN+rVV10", "starting_structure": "a measured one from the Crystallography Open Database"}, "ground_state": {"method": "r²SCAN+rVV10", "program": "our DFT code", "energy_above_hull_meV_per_atom": 180, "magnetic_order": "none"}, "notes_on_the_results": {"notes": ["Charges from +2 to −2 were calculated, in a supercell of 156 atoms whose images lie 8.7 Å apart. There, at one mean-value k-point, away from Γ, VASP relaxed 16 defect structures with PBEsol, and then, with r²SCAN+rVV10, the best at each charge that the defect held. A relaxation stops, often at its first step in the second functional, once it is predicted to gain under 4 meV more in the first or 8 meV in the second, and that gain is counted. One that runs out of steps may have up to 50 meV left. The size correction (after Kumagai and Oba) uses a static permittivity of 3.4 to 5.0 by axis. Of the five sites that C has, only three were calculated.", "The band edges are HSE06's, by our DFT code, 4.6 eV apart. Aligned by the mean electrostatic potential, HSE06's valence-band top lies 0.80 eV below r²SCAN+rVV10's, and its conduction-band bottom 0.44 eV above r²SCAN+rVV10's, whose gap is 3.35 eV with the supercell's settings. Unless it is said below, a deep level stays put while those edges move, so its depth changes by that edge's shift.", "The defect's levels aren't settled, since at a charge of +2 and −1 a run didn't finish or didn't settle, and at a charge of −2 the whole cell rearranged. Started from the same rearrangement, the perfect supercell gains nothing that matters in PBEsol, so the rearrangement is the defect's own, and reaches too far for this cell.", "The study goes on without counting those runs of the defect, so none of the numbers below is settled. That leaves no calculated state at a charge of −1 and −2, though one there may be stable. It may lie far lower, so any formation energy below may be far too high, and any charge beyond those that were calculated is a guess. As the Fermi level rises through the gap, the defect's charge goes from +1 to 0. (+1/0) lies 1.40 eV above the valence-band top and 3.20 eV below the conduction-band bottom.", "At a charge of 0, one O atom nearby moves 1.3 Å, into the empty site, and then has 2 C at 1.48 Å. At a charge of +1, with one unpaired electron and 78% of the atoms' spin on two O and one C, one O atom nearby moves 1.3 Å, into the empty site, and then has 2 C at 1.45 Å.", "Formation energy, not settled: 1.00 eV with the Fermi level in mid-gap (−0.40 eV at the valence-band top and 1.00 eV at the conduction-band bottom), with a chemical potential, counted from the element at 0 K, of 0.00 eV for C, in equilibrium with elemental C, solid H₂O from the Materials Project and solid (NH₄)₂CO₃·H₂O from OQMD. By these energies the crystal can't form from H₂, N₂ and O₂ at 1000 K and 1 bar (−0.71 eV for H, −1.03 eV for N and −1.10 eV for O), so, of the growths that its competing phases allow, the one that needs the least of those gases is taken, whether or not it is the best. Where the energy is below zero, the defect would form until it had moved the Fermi level. These energies put the crystal 180 meV per atom above its competing phases of other formulas, so it is taken as level with them, which narrows the chemical potentials' range or fixes them.", "At a charge of +1 the defect can capture an electron from the conduction-band bottom, which frees 3.20 eV. Its luminescence isn't settled, since its levels aren't, so these numbers are only for information. The atoms then move, by 2.9 amu^½ Å in mass-weighted distance, and give 0.93 eV to phonons, so the emission peaks at 2.26 eV. Of that relaxation, 0.25 eV is the correction for the cell's size, mostly for the ions' polarisation beyond it. The motion and its forces are only those within the cell. By the forces that set off that motion, the phonons' mean energy is 168 meV, and so the Huang–Rhys factor is 5.5. That makes the band 0.93 eV wide at half its height in the cold, and 0.94 eV at 300 K. The two states' parabolas cross 1.4 eV up, which is the classical barrier to capture without light. Any error in HSE06's gap passes into these energies.", "At a charge of +2, −1 and −2 at least one starting structure didn't settle, or rearranged the whole cell, and is left out. It didn't settle on every site, so a lower one may have been missed.", "These further numbers aren't settled. A state at a charge of −2 isn't counted, since the whole cell rearranged. If it is counted, then by r²SCAN+rVV10's own states, at +2, +1, 0 and −2, (0/−2) lies 0.58 eV below the conduction-band bottom.", "The remaining notes are on the crystal's structure and ground state.", "The crystal's relaxation moved far from the starting structure.", "Its volume ends 5% smaller than in the measured structure from which it began. The calculation leaves out thermal and zero-point expansion."], "on_the_method": {"known_error": "This sort of defect wasn't checked systematically, but donors' levels deeper than 0.1 eV were 0.4 eV from measured ones on average, and anion vacancies' 0.6 eV; formation energies were 0.5 eV off for Schottky and Frenkel pairs, nearly all in halides, and a like calculation of neutral oxygen vacancies was 0.8 eV off."}}, "run_times": {"this_property": ["Our DFT code, r²SCAN single point, 2 runs (78 atoms): 8 s (20 k-points) and 20 s (60 k-points) on 16 vCPUs (AMD EPYC).", "Our DFT code, r²SCAN single point with band energies, 3 runs (78 atoms): from 20 s (20 k-points, bands at 30 k-points) to 32 s (32 k-points, bands at 4 k-points) on 16 vCPUs, summing to 73 s.", "Our DFT code, HSE06 single point with band energies (78 atoms, 10 k-points, bands at 2 k-points): 2.5 min on 32 vCPUs (AMD EPYC).", "Our DFT code, r²SCAN DFPT Γ-point phonons, permittivity and Born charges with their ground state (78 atoms, 20 k-points, further k-points of its own for the field's response): 4.6 min on 16 vCPUs (AMD EPYC).", "pydefect, finite-size charge corrections, 12 runs: 2 to 4 s each on 4 vCPUs (AMD EPYC), summing to 36 s.", "Its runs, timed or not, include those on the perfect crystal, and any on an element, but not those behind its hull of competing phases."]}}